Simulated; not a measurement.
{"formula": "ZnP", "space_group": "Pbca", "property": "spin–orbit splittings at the band edges", "method": {"name": "r²SCAN with spin–orbit coupling", "program": "dft", "known_error": "In our tests on 11 semiconductors with no atom heavier than tellurium, r²SCAN's split-off energies were typically 5% under the measured ones (in Carrier and Wei, arXiv:cond-mat/0403409), while its gaps are usually too narrow, and its spin splittings have had only one test against measurement (Sakano et al., arXiv:1205.3005)."}, "notes": ["The bands, and so the gap, were made self-consistent with spin–orbit coupling, with no atom moved.", "The crystal has an inversion, which with time reversal keeps every level twofold, so no band's spins are split.", "Coordinates of k are in the reciprocal axes of the conventional cell."], "values": {"r²SCAN_gap_without_the_coupling_eV": 1.07, "r²SCAN_gap_with_the_coupling_eV": 1.06, "valence_top_at": "near k = (0.44, 0, 0)", "conduction_bottom_at": "near k = (0, 0, 0.38)", "valence_spin_splitting_meV": 0, "valence_spin_splitting_coefficient_α_eV_Å": 0, "conduction_spin_splitting_meV": 0, "conduction_spin_splitting_coefficient_α_eV_Å": 0}, "structure": {"cell": {"a": 5.404, "b": 6.97, "c": 7.292}, "sites": [["Zn", "8c", 0.0305, 0.1186, 0.1359], ["P", "8c", 0.1309, 0.5675, 0.9052]], "relaxed_in": "r²SCAN", "starting_structure": "a calculated one, made by putting other elements into a structure from the Materials Project or the Crystallography Open Database and relaxing it with the learned potential PET-OMat"}, "ground_state": {"method": "r²SCAN", "program": "dft", "energy_above_hull_meV_per_atom": 43, "magnetic_order": "none"}, "notes_on_the_results": {"notes": ["Without the coupling, neither edge is a threefold level that lies clear of the other bands, so no split-off energy is given.", "The remaining notes are on the crystal's structure and ground state.", "At its size, the gap in r²SCAN is typically 20 to 40% too narrow, by our tests, and can be under half the real one."]}, "run_times": {"this_property": ["r²SCAN+SOC single point with band energies (16 atoms, 48 k-points, with a search for the band edges over many further k-points): 13 s on 16 vCPUs (AMD EPYC)."]}}